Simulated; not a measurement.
{"formula": "AuSn2P", "space_group": "R-3m", "property": "Bader charges", "method": {"name": "r²SCAN, with Bader's analysis of the density", "program": "our DFT code", "known_error": "In our tests on over 100 crystals, our DFT code's and VASP's mean charges of an element differed by 0.01 e in the median, and by about 0.3 e at most, in perchlorates, where our DFT code's match a calculation with all the electrons."}, "notes": ["A Bader charge is not an oxidation state: in a salt it's usually smaller, and in an alloy it also counts how the atoms share the space.", "Our own script averages the atoms' charges, and gives any maximum of the density on a bond between two like atoms of a non-metal or metalloid to those atoms.", "Electrons between the atoms, as in an electride, count as an atom's unless the density has a maximum there.", "The values leave out spin–orbit coupling."], "values": {"mean_charges_e": {"Au": -0.75, "Sn": 0.84, "P": -0.94}, "mean_basin_volumes_Å3": {"Au": 25.5, "Sn": 20.0, "P": 23.1}}, "structure": {"cell": {"a": 3.847, "c": 20.741}, "sites": [["Au", "3a", 0, 0, 0], ["Sn", "6c", 0, 0, 0.2466], ["P", "3b", 0, 0, 0.5]], "relaxed_in": "r²SCAN", "starting_structure": "a calculated one from the Alexandria database"}, "ground_state": {"method": "r²SCAN", "program": "our DFT code", "energy_above_hull_meV_per_atom": 35, "magnetic_order": "none"}, "run_times": {"this_property": ["Our DFT code, r²SCAN single point with Bader charges (4 atoms, 2,916 k-points): 17 s on 4 vCPUs (AMD EPYC)."]}}